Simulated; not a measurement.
{"subject": "A step of wet etching: the Ge–Ge bond of GeH(GeH₃)₂–GeH₃, attacked in water by H₂SO₅, as an oxidant, with 3 further water molecules", "context": "The cluster is a free molecule that stands for one site of germanium, with no lattice to hold it. The etchant is met in sulfuric acid with H₂O₂. Clusters and etchants are crossed systematically, so this needn't be a workable etch, and one step's rate isn't a film's etch rate.", "cluster_smiles": "[GeH3][GeH:1]([GeH3])[GeH3:2]", "etchant_smiles": "[OH:3][O:4]S(O)(=O)=O", "numbered_atoms": "1 is the centre, 2 leaves it, and 3 or an atom like it attacks, and parts from 4. Protons on N, O, S and halogens are free to move, so the names are of the starting forms.", "total_charge": 0, "method": {"search": "A learned potential (OrbMol-v2), with a correction for the solvent that we fitted to DFT, searched at random for the complexes, intermediates and saddles, with protons passing directly or by way of the other molecules. It kept only paths on which the named etchant breaks the named bond, though a water may bind the centre too, and which leave the cluster's other bonds whole. So an attack by another of the molecules, on another bond or on a capping group may be faster. Most of that search ran on a quicker network that we taught to copy the potential, which then refined the lowest. A further search sought only a 1,2-shift, in which the oxidant's O binds one end of the bond, and the other end moves on to it as the oxidant splits. All structures are closed shells, so no path by way of radicals, or of the solid's own electrons and holes, was searched.", "structures_and_vibrations": "B3LYP-D4 in PySCF, in a C-PCM continuum of water with SMD's radii (but at least 2 Å for metals), then converged the lowest candidates, followed each saddle downhill to both its ends by relaxations in short steps, and gave the vibrations, by differences of its forces. Its basis is def2-SVP on H to F, and def2-TZVP on heavier atoms without the main groups' f functions, with diffuse functions on N, chalcogens and halogens. Every structure, vibration and energy here is from DFT or beyond. ", "energies": "Final energies are single points by PySCF, in the def2-TZVPD basis with density fitting, in SMD's continuum of water at 25 °C, with SMD18's radii for Br and I and at least 2 Å for each metal. Elements past Kr have def2's scalar-relativistic core potentials, and there is no other relativity, no spin–orbit coupling and no counterpoise correction. The second continuum is C-PCM, with 1.2 times the van der Waals radii (1.32 Å for H, and at least 2.4 Å for metals) and no surface tensions. The values in a vacuum are on the same structures. There most ions with two or more negative charges don't bind their last electrons, which only the basis holds in. CCSD(T) is a composite estimate of its basis limit in a vacuum, with ωB97M-V's solvation energy added: Hartree–Fock in quadruple zeta, MP2's correlation extrapolated from triple and quadruple zeta (both by PySCF), and Psi4's DLPNO-CCSD(T) less its local MP2 in triple zeta, with its normal cut-offs, but for a tight one on pairs and looser ones on triples. The bases are jun-cc-pV(n+d)Z for H, B to F and Al to Cl, cc-pwCVnZ for the d block, and aug-cc-pwCVnZ less its highest diffuse shell for the heavier p block, with core potentials from Cu on. The d block's outer cores and the heavier p block's d shells are correlated, and other cores are frozen. On 14 small reactions of ours, the local approximation was 0.014 eV (0.6% of their mean size) from canonical CCSD(T) on average, and at most 0.04 eV (3%), and bound every complex a little too weakly.", "charges_and_bond_orders": "Charges, Wiberg's bond orders (both in intrinsic atomic orbitals) and frontier levels are ωB97M-V's in SMD. Atoms are numbered by their lines in that point's own structure, and angles are in degrees.", "free_energies": "A free energy adds to each method's energy the zero-point and thermal terms of a rigid rotor and harmonic oscillator, with Grimme's free-rotor entropy for soft modes, at 1 mol/L. Each state is the lowest arrangement that was found for it, with no symmetry number or entropy of conformers, so values are for one bond. Changes of conformer and of hydrogen bonds, the moves of protons away from an intermediate's centre or within the reactants' and products' complexes, and a metal's uptake of water are all taken to be fast.", "barriers_and_rates": "The barrier is the largest rise in free energy along the path, from the separate reactants, their complex, or any intermediate that is reached before that rise's top. B3LYP-D4, with estimated thermal terms, judges which minima off the path are so reached. But where such a minimum seemed deep enough to raise the barrier, and its way in lay within about 30 kJ/mol of that top, ωB97M-V at 25 °C settles it for all methods. Every method's barrier is along the path that is lowest by ωB97M-V, which needn't be its own lowest. Rates are Eyring's, with no tunnelling or recrossing. The continuum is that of pure water at 25 °C at every temperature, which is a rough stand-in for a hot or concentrated bath, and its own entropy is counted in the energy. Bringing molecules together costs a gas's entropy here, so a barrier from the separate reactants probably grows too fast with temperature, by roughly 15 kJ/mol in 100 K, and these rates give no reliable activation energy."}, "known_errors": "These calculations missed their check against measurements, in every method. On 31 measured rates of molecules in water, ωB97M-V's barriers are 13 kJ/mol (17%) off on average, which is over a hundredfold in rate. It orders 49 of 53 clearly different pairs of molecules' rates rightly, but its differences are about as far off as the measured ones are large. Against 19 etch rates of Si, Ge and their compounds, each taken as one site's barrier, it's 27 kJ/mol (30%) off, and orders only 16 of 21 clear pairs rightly, so it doesn't predict selectivities. Its 22 activation energies are 30 kJ/mol (51%) too low on average. No molecule tested an oxidation, fluoride's attack on Si, or any bond of Si or Ge but Si–O, and nothing tested HfO₂, ZrO₂, a low-k film or any III–V compound but AlN. For bonds of Ge, ωB97M-V rightly makes SiGe slower than Si in TMAH, but with a barrier 40 kJ/mol (46%) too high. That of Ge in H₂O₂ is 57 (83%) too high, which wrongly makes it slower than Si there, though it really etches far faster. In our oxidations by peroxides, ωB97M-V is on average 14 kJ/mol (about 12% of the barrier) above CCSD(T) at 100 highest saddles whose O–O is over 1.7 Å, by up to 49, but on average level with it at 292 shorter ones. So a barrier with a long O–O is probably too high, and its choice between two mechanisms with unlike O–O lengths is unreliable. The products' complex is the lowest oxidised form that was found, which may lie further steps beyond the last saddle. In our own tests, three new searches in place of the one, with an earlier and less thorough way of following them up, moved 102 barriers by 4 kJ/mol (6%) on average, 13 of them by over 10, and by at most 26. Converging and vibrating the structures again in a triple-zeta basis on every atom moved 21 smaller cases' barriers by 1.2 kJ/mol (1.4%) on average, and by at most 4. The forces leave out the grid's response. Adding it, on a finer grid, moved 34 structures' free energies by 0.3 kJ/mol on average (0.4% of a typical barrier), and by at most 3.", "separate_reactants": {"about": "The zero of every level is the cluster alone at 1 mol/L, and the etchant together with its waters at 1 mol/L, each in the continuum. That leaves out the coming together of HSO₅⁻ and H₃O⁺ from a dilute bath, whose free energy is +20 kJ/mol by ωB97M-V at 1 mol/L, from three waters round each.", "cluster": {"centre": "Ge2", "centre's_charge": 0.02, "centre's_neighbours": [{"atoms": "Ge2–Ge4", "group": "GeH₃, which leaves", "length_ang": 2.438, "bond_order": 0.99, "charge": 0.28}, {"atoms": "Ge2–Ge1", "group": "GeH₃", "length_ang": 2.437, "bond_order": 0.99, "charge": 0.28, "angle_from_the_leaving_atom": 110}, {"atoms": "Ge2–Ge3", "group": "GeH₃", "length_ang": 2.438, "bond_order": 0.99, "charge": 0.28, "angle_from_the_leaving_atom": 110}, {"atoms": "Ge2–H8", "group": "H", "length_ang": 1.548, "bond_order": 0.96, "charge": -0.07, "angle_from_the_leaving_atom": 109}], "highest_filled_eV": -9.278, "lowest_empty_eV": 1.232}, "etchant_with_its_waters": {"molecules": "HSO₅⁻ + H₃O⁺ + 2 H₂O", "highest_filled_eV": -10.793}}, "mechanism": "oxidation in one step", "lowest_path_found": [{"point": "the reactants' complex", "molecules": "HSO₅⁻ + Ge₄H₁₀ + H₃O⁺ + 2 H₂O", "free_energy_at_25_C_kJ_per_mol": {"ωB97M-V": 27.0, "PBE0-D3(BJ)": 27.6, "r²SCAN-D4": 29.3, "LC-ωPBE-D3(BJ)": 25.7, "ωB97M-V in C-PCM": 38.9}, "energy_without_thermal_terms_by_ωB97M-V_kJ_per_mol": -28.6, "centre": "Ge2", "centre's_charge": 0.02, "centre's_neighbours": [{"atoms": "Ge2–Ge4", "group": "GeH₃, which leaves", "length_ang": 2.44, "bond_order": 0.99, "charge": 0.28}, {"atoms": "Ge2–Ge1", "group": "GeH₃", "length_ang": 2.442, "bond_order": 0.99, "charge": 0.28, "angle_from_the_leaving_atom": 113}, {"atoms": "Ge2–Ge3", "group": "GeH₃", "length_ang": 2.441, "bond_order": 0.99, "charge": 0.28, "angle_from_the_leaving_atom": 111}, {"atoms": "Ge2–H17", "group": "H", "length_ang": 1.551, "bond_order": 0.96, "charge": -0.07, "angle_from_the_leaving_atom": 106}], "imaginary_modes_counted_as_real_per_cm": ["20i"]}, {"point": "saddle 1", "what": "Between the two ends of its descents, Ge2–O5 forms, Ge4–O5 forms, Ge2–Ge4 breaks and O5–O6 breaks.", "unstable_mode_per_cm": "497i", "that_mode_mostly_changes": ["O5–O6", "Ge2–O5", "Ge4–O5"], "free_energy_at_25_C_kJ_per_mol": {"ωB97M-V": 143.5, "PBE0-D3(BJ)": 116.1, "r²SCAN-D4": 83.2, "LC-ωPBE-D3(BJ)": 165.1, "ωB97M-V in C-PCM": 162.7}, "energy_without_thermal_terms_by_ωB97M-V_kJ_per_mol": 93.4, "centre": "Ge2", "centre's_charge": 0.08, "centre's_neighbours": [{"atoms": "Ge2–Ge4", "group": "GeH₃(O), which leaves", "length_ang": 2.574, "bond_order": 0.76, "charge": 0.36}, {"atoms": "Ge2–Ge1", "group": "GeH₃", "length_ang": 2.435, "bond_order": 0.98, "charge": 0.3, "angle_from_the_leaving_atom": 123}, {"atoms": "Ge2–Ge3", "group": "GeH₃", "length_ang": 2.472, "bond_order": 0.92, "charge": 0.28, "angle_from_the_leaving_atom": 94}, {"atoms": "Ge2–O5", "group": "OH(Ge)(O)", "length_ang": 2.486, "bond_order": 0.19, "charge": -0.4, "hydrogen_bonds_accepted": 0, "angle_from_the_leaving_atom": 60}, {"atoms": "Ge2–H17", "group": "H", "length_ang": 1.545, "bond_order": 0.96, "charge": -0.06, "angle_from_the_leaving_atom": 111}], "other_changing_bonds": [{"atoms": "Ge4–O5", "length_ang": 2.531, "bond_order": 0.17}, {"atoms": "O5–O6", "length_ang": 1.767, "bond_order": 0.65}]}, {"point": "the products' complex", "molecules": "Ge₃H₇SO₄⁻ + GeH₄O + H₃O⁺ + 2 H₂O", "free_energy_at_25_C_kJ_per_mol": {"ωB97M-V": -351.6, "PBE0-D3(BJ)": -339.8, "r²SCAN-D4": -336.4, "LC-ωPBE-D3(BJ)": -356.6, "ωB97M-V in C-PCM": -338.6}, "energy_without_thermal_terms_by_ωB97M-V_kJ_per_mol": -409.4, "centre": "Ge2", "centre's_charge": 0.52, "centre's_neighbours": [{"atoms": "Ge2–Ge4", "group": "GeH₃(O), which leaves", "length_ang": 4.178, "bond_order": 0, "charge": 0.82}, {"atoms": "Ge2–Ge1", "group": "GeH₃", "length_ang": 2.441, "bond_order": 0.97, "charge": 0.28}, {"atoms": "Ge2–Ge3", "group": "GeH₃", "length_ang": 2.44, "bond_order": 0.97, "charge": 0.3}, {"atoms": "Ge2–O6", "group": "O(S)", "length_ang": 1.907, "bond_order": 0.6, "charge": -0.89, "hydrogen_bonds_accepted": 1}, {"atoms": "Ge2–H17", "group": "H", "length_ang": 1.539, "bond_order": 0.95, "charge": -0.07}]}], "barrier": {"at_25_C_kJ_per_mol": {"ωB97M-V": 143.5, "PBE0-D3(BJ)": 116.1, "r²SCAN-D4": 83.2, "LC-ωPBE-D3(BJ)": 165.1, "ωB97M-V in C-PCM": 162.7}, "range_over_the_methods_kJ_per_mol": 81.9, "that_range_as_percent_of_ωB97M-V's_barrier": 57, "by_ωB97M-V_it_runs": "from the separate reactants to saddle 1", "its_parts_by_ωB97M-V_kJ_per_mol": {"energy_in_a_vacuum": 76.9, "the_continuum": 16.5, "zero_point_energy": -2.4, "thermal_enthalpy": 3.9, "minus_T_times_entropy": 48.6}, "the_same_rise_by_the_structures'_B3LYP-D4_kJ_per_mol": 109.0}, "rates": [{"celsius": 25, "barrier_by_ωB97M-V_kJ_per_mol": 143.5, "log10_of_the_rate_per_second_with_1_mol_per_L_of_etchant_with_its_parts_together": {"ωB97M-V": -12.3, "PBE0-D3(BJ)": -7.5, "r²SCAN-D4": -1.8, "LC-ωPBE-D3(BJ)": -16.1, "ωB97M-V in C-PCM": -15.7}}, {"celsius": 80, "barrier_by_ωB97M-V_kJ_per_mol": 153.0, "log10_of_the_rate_per_second_with_1_mol_per_L_of_etchant_with_its_parts_together": {"ωB97M-V": -9.8, "PBE0-D3(BJ)": -5.7, "r²SCAN-D4": -0.8, "LC-ωPBE-D3(BJ)": -13.0, "ωB97M-V in C-PCM": -12.6}}, {"celsius": 130, "barrier_by_ωB97M-V_kJ_per_mol": 161.6, "log10_of_the_rate_per_second_with_1_mol_per_L_of_etchant_with_its_parts_together": {"ωB97M-V": -8.0, "PBE0-D3(BJ)": -4.5, "r²SCAN-D4": -0.2, "LC-ωPBE-D3(BJ)": -10.8, "ωB97M-V in C-PCM": -10.5}}], "net_reaction": {"about": "That bond's reaction with the neutral reagent, between separate molecules in the continuum with no explicit water, each at 1 mol/L but for water, which is pure. The path's own products may differ from these, as by taking up water. Against eight measured equilibria, ωB97M-V's net reactions are 28 kJ/mol (109%) too favourable for the four in which HF replaces a borate's OH, and 6 (47%) off on average for the rest.", "smiles": "O=S(=O)(O)OO + [GeH3][GeH]([GeH3])[GeH3] >> O=S(=O)(O)O + [GeH3][O][GeH]([GeH3])[GeH3]", "free_energy_at_25_C_kJ_per_mol": {"ωB97M-V": -357.6, "PBE0-D3(BJ)": -341.2, "r²SCAN-D4": -343.5, "LC-ωPBE-D3(BJ)": -358.9, "CCSD(T)": -360.7, "ωB97M-V in C-PCM": -349.6}, "energy_without_thermal_terms_by_ωB97M-V_kJ_per_mol": -360.2}, "starts_in_the_search": 14334, "doubts": ["Some of these results are doubtful; see the notes after them."], "series": ["Ge–GeH₃, with H or GeH₃ on the centre, in which what changes is the number of GeH₃ groups on the centre", "GeH–GeH₃, with SiH₃ or GeH₃ on the centre, in which what changes is the number of GeH₃ groups on the centre", "MH with three M′H₃ groups, one of which leaves, in which what changes is the elements M and M′", "GeH(GeH₃)₂–GeH₃ with each etchant"], "structures_ang": {"the separate cluster": ["Ge -1.952 -0.707 1.010", "Ge -0.328 0.468 -0.377", "Ge 1.312 1.591 1.034", "Ge 0.790 -1.099 -1.873", "H -2.678 0.264 1.966", "H -1.239 -1.776 1.866", "H -3.017 -1.417 0.147", "H -1.069 1.530 -1.226", "H 0.633 2.601 1.985", "H 2.067 0.556 1.895", "H 2.350 2.356 0.183", "H 1.827 -0.380 -2.762", "H 1.528 -2.177 -1.052", "H -0.224 -1.810 -2.795"], "the reactants' complex": ["Ge -0.475 -2.741 -1.982", "Ge -0.441 -0.418 -2.736", "Ge -2.571 0.697 -2.315", "Ge 1.429 0.863 -1.833", "O 1.716 -1.523 1.291", "O 0.409 -1.090 0.877", "S -0.728 -1.458 2.030", "O -1.875 -0.827 1.402", "O -0.273 -0.791 3.253", "O -0.774 -2.895 2.145", "O -1.353 2.001 1.038", "O 0.427 1.713 2.836", "O 2.691 0.999 1.779", "H 0.894 -3.175 -1.420", "H -0.811 -3.668 -3.173", "H -1.546 -2.966 -0.899", "H -0.240 -0.444 -4.274", "H -2.390 2.229 -2.261", "H -3.190 0.240 -0.981", "H -3.580 0.378 -3.441", "H 1.039 1.654 -0.569", "H 2.620 -0.049 -1.474", "H 1.916 1.886 -2.886", "H 2.146 -0.651 1.500", "H -0.955 2.126 0.160", "H -0.249 1.941 2.082", "H -1.700 1.084 1.025", "H 0.145 0.797 3.147", "H 1.336 1.556 2.409", "H 2.907 1.424 0.931", "H 3.477 1.110 2.339"], "saddle 1": ["Ge -1.254 -0.947 2.336", "Ge -2.129 0.572 0.646", "Ge -3.796 -0.608 -0.746", "Ge -0.750 1.366 -1.377", "O 0.065 1.687 0.998", "O 1.434 2.177 2.001", "S 2.685 1.392 1.452", "O 2.371 -0.044 1.542", "O 2.920 1.815 0.071", "O 3.730 1.802 2.379", "O 3.150 0.101 -2.090", "O -0.191 -2.522 -1.065", "O 2.159 -1.633 -0.497", "H -2.396 -1.845 2.859", "H -0.673 -0.142 3.514", "H -0.152 -1.850 1.757", "H -2.846 1.766 1.315", "H -4.587 0.404 -1.600", "H -4.766 -1.390 0.165", "H -3.074 -1.595 -1.684", "H -1.817 1.136 -2.479", "H -0.329 2.842 -1.440", "H 0.423 0.410 -1.595", "H -0.283 2.602 1.020", "H 2.163 -1.040 0.326", "H 2.537 0.381 -2.788", "H 3.103 0.811 -1.406", "H -0.606 -2.843 -0.247", "H -0.808 -1.853 -1.404", "H 1.203 -1.929 -0.713", "H 2.514 -1.025 -1.250"], "the products' complex": ["Ge 0.805 -0.146 2.932", "Ge -1.369 0.032 1.836", "Ge -3.003 1.601 2.743", "Ge -0.498 -3.235 -0.619", "O -0.507 -1.659 -1.570", "O -1.026 0.570 0.039", "S -0.407 1.971 -0.355", "O 1.017 1.913 -0.006", "O -0.633 2.065 -1.799", "O -1.123 2.982 0.409", "O 2.857 -0.014 -0.541", "O 1.681 -0.945 -2.616", "O 1.013 1.234 -3.796", "H 1.414 1.249 3.145", "H 0.581 -0.820 4.300", "H 1.753 -1.014 2.088", "H -1.981 -1.339 1.499", "H -2.301 2.836 3.329", "H -3.771 0.874 3.866", "H -3.989 2.021 1.640", "H -1.957 -3.556 -0.270", "H 0.372 -3.019 0.627", "H 0.114 -4.223 -1.617", "H -0.749 -0.884 -1.015", "H 2.191 0.674 -0.293", "H 2.214 -0.628 -1.796", "H 2.858 -0.643 0.198", "H 1.466 -0.093 -3.146", "H 0.775 -1.274 -2.224", "H 0.452 1.618 -3.078", "H 1.750 1.853 -3.912"]}, "notes_on_the_results": {"doubts": ["The structures' own method gives a barrier 34 kJ/mol lower, so ωB97M-V's own saddle may lie elsewhere."]}, "run_times": ["search by a learned potential (OrbMol-v2) plus a model of solvation, 3 runs (31 atoms): 311 to 702 s each on 32 vCPUs (AMD EPYC).", "convergence of saddles, with the descents to their ends, by B3LYP-D4 in C-PCM water, in PySCF, 3 runs (31 atoms): 2,193 to 2,609 s each on 16 vCPUs (AMD EPYC).", "relaxation of the lowest candidates by B3LYP-D4 in C-PCM water, in PySCF, 4 runs (31 atoms): 148 to 1,081 s each on 16 vCPUs (AMD EPYC, Intel Xeon).", "vibrations by B3LYP-D4 in C-PCM water, in PySCF, 3 runs (31 atoms): 1,471 to 1,889 s each on 32 vCPUs (AMD EPYC).", "def2-TZVPD single points in PySCF, in four functionals in SMD water, and in ωB97M-V also in C-PCM and a vacuum, 6 runs (31 atoms): 1,169 to 1,647 s each on 8 vCPUs (AMD EPYC, Intel Xeon).", "search by a learned potential (OrbMol-v2) plus a model of solvation, 5 runs (14 to 17 atoms): 23 to 750 s each on 16 vCPUs (AMD EPYC, Intel Xeon).", "relaxation of the lowest candidates by B3LYP-D4 in C-PCM water, in PySCF, 4 runs (14 to 17 atoms): 34 to 1,300 s each on 8 vCPUs (AMD EPYC, Intel Xeon).", "vibrations by B3LYP-D4 in C-PCM water, in PySCF, 4 runs (14 to 17 atoms): 192 to 281 s each on 16 vCPUs (AMD EPYC, Intel Xeon).", "def2-TZVPD single points in PySCF, in four functionals in SMD water, and in ωB97M-V also in C-PCM and a vacuum, 6 runs (7 to 17 atoms): 83 to 347 s each on 4 vCPUs (AMD EPYC).", "search by a learned potential (OrbMol-v2) plus a model of solvation, 2 runs (7 to 8 atoms): 141 to 193 s each on 4 vCPUs (AMD EPYC).", "relaxation of the lowest candidates by B3LYP-D4 in C-PCM water, in PySCF, 2 runs (7 to 8 atoms): 51 to 68 s each on 4 vCPUs (AMD EPYC).", "vibrations by B3LYP-D4 in C-PCM water, in PySCF, 2 runs (7 to 8 atoms): 86 to 151 s each on 4 vCPUs (AMD EPYC)."]}